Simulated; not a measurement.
{"formula": "Ni4AuSe8", "space_group": "F-43m", "property": "Bader charges", "method": {"name": "r²SCAN, with Bader's analysis of the density", "program": "our DFT code", "known_error": "In our tests on over 100 crystals, our DFT code's and VASP's mean charges of an element differed by 0.01 e in the median, and by about 0.3 e at most, in perchlorates, where our DFT code's match a calculation with all the electrons."}, "notes": ["A Bader charge is not an oxidation state: in a salt it's usually smaller, and in an alloy it also counts how the atoms share the space.", "Our own script averages the atoms' charges, and gives any maximum of the density on a bond between two like atoms of a non-metal or metalloid to those atoms.", "Electrons between the atoms, as in an electride, count as an atom's unless the density has a maximum there.", "The values leave out spin–orbit coupling."], "values": {"mean_charges_e": {"Ni": 0.51, "Au": 0.02, "Se": -0.26}, "mean_basin_volumes_Å3": {"Ni": 10.6, "Au": 25.3, "Se": 24.2}}, "structure": {"cell": {"a": 10.15}, "sites": [["Ni", "16e", 0.3785, 0.3785, 0.3785], ["Au", "4a", 0, 0, 0], ["Se", "16e", 0.1417, 0.1417, 0.1417], ["Se", "16e", 0.6129, 0.6129, 0.6129]], "relaxed_in": "r²SCAN", "starting_structure": "a calculated one from the Alexandria database"}, "ground_state": {"method": "r²SCAN", "program": "our DFT code", "energy_above_hull_meV_per_atom": 45, "magnetic_order": "none"}, "run_times": {"this_property": ["Our DFT code, r²SCAN single point with Bader charges (13 atoms, 7×7×7 k-mesh): 28 s on 4 vCPUs (AMD EPYC)."]}}